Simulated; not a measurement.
{"formula": "MgGa", "space_group": "I4_1/a", "property": "electron–phonon coupling and superconductivity", "method": {"name": "Harmonic phonons and their coupling to the electrons by linear response in r²SCAN, without spin–orbit coupling, and then the isotropic Eliashberg equations, with an assumed μ* of 0.13, the conventional value (arXiv:cond-mat/9604124), which we take at the phonons' root mean square energy", "program": "dft", "known_error": "In our tests on 39 superconductors it gave 0.3 to 5.5 times the measured transition temperature, and typically 1.3 times, on 20 its λ was typically 1.5 times the value inferred from experiment, and a few metals that hardly superconduct, or don't, got transitions of up to 12 K."}, "notes": ["The mesh of phonons stands for a supercell 11 Å wide. The electrons' smearing of 0.4 eV, with which the phonons were calculated, can hide a weak charge-density wave. For the sums over the Fermi surface, the phonons and their coupling were interpolated onto a much denser mesh.", "Our own script gets the gap at 0 K, which is Δ and not 2Δ, from the isotropic transition by Mitrović's fit, the coherence length from that gap, and the penetration depth from λ and the plasma energy, as means over directions for a crystal without defects.", "The remaining notes are on the crystal's structure and ground state.", "A real form can lie above another if it is made at high pressure or temperature. DFT can also misrank two forms, as r²SCAN puts rutile above anatase, and hcp Co above bcc."], "values": {"electron_phonon_coupling_lambda": 0.51, "lambda_by_the_element_that_moves": {"Mg": 0.19, "Ga": 0.32}, "three_lowest_branches_share_of_lambda_percent": 23, "most_strongly_coupled_share_of_the_zone_that_gives_half_of_lambda_percent": 46, "superconducting_temperature_K": 1.0, "superconducting_temperature_at_other_mu_star_K": {"0.10": 1.7, "0.16": 0.54}, "superconducting_temperature_anisotropic_K": 1.0, "superconducting_temperature_by_mcmillans_formula_K": 1.2, "superconducting_temperature_by_allen_and_dynes_formula_K": 1.2, "superconducting_gap_meV": 0.15, "gap_spread_percent": 19, "london_penetration_depth_nm": 48, "coherence_length_nm": 710, "sommerfeld_coefficient_with_phonon_enhancement_mJ_per_K2_per_mol_of_formula_units": 2.1, "states_of_both_spins_at_fermi_level_per_eV_per_atom": 0.29, "plasma_energy_eV": 5.0, "root_mean_square_fermi_speed_1e6_m_per_s": 0.79, "coupling_weighted_logarithmic_mean_phonon_energy_meV": 12, "coupling_weighted_root_mean_square_phonon_energy_meV": 17, "lambda_times_mean_square_phonon_energy_meV2": 150, "phonon_energy_below_which_half_of_lambda_lies_meV": 12, "highest_phonon_energy_meV": 33}, "structure": {"origin_choice": 2, "cell": {"a": 10.531, "c": 5.474}, "sites": [["Mg", "16f", 0.072, 0.1188, 0.3917], ["Ga", "16f", 0.1085, 0.0514, 0.881]], "relaxed_in": "r²SCAN", "starting_structure": "a calculated one from the Materials Project"}, "ground_state": {"method": "r²SCAN", "program": "dft", "energy_above_hull_meV_per_atom": 8, "magnetic_order": "none"}, "notes_on_the_results": {"notes": ["The anisotropic transition temperature is from equations that let the gap vary over the Fermi surface, and follow the density of states away from the Fermi level. At a quarter of that temperature, the middle 90% of the states at the Fermi level have gaps of 0.14 to 0.17 meV, a spread of 19% of their mean.", "With an eighth of the points on the mesh for the Fermi surface, λ comes out within 1%, and the transition within 0.1 K. The full mesh's density of states is within 3% of the converged one. The phonons' own mesh wasn't refined.", "The remaining notes are on the crystal's structure and ground state.", "The crystal lies 8 meV per atom above another structure of this formula, one built by analogy with a form of CaGa, in space group Cmcm."]}, "run_times": {"this_property": ["r²SCAN single point (16 atoms, 45 k-points): 11 s on 4 vCPUs (Intel Xeon).", "r²SCAN single point (16 atoms, 320 k-points): 15 s on 16 vCPUs (Intel Xeon).", "r²SCAN relaxation (16 atoms, 160 k-points, 4 steps): 25 s on 16 vCPUs (Intel Xeon).", "r²SCAN DFPT electron–phonon coupling with its ground state, Boltzmann resistivity and Eliashberg equations (16 atoms, 6×6×6 k-mesh, 2×2×2 q-mesh, 16×16×16 fine k- and q-mesh): 55 min on 60 vCPUs (Intel Xeon).", "Together these used 55 vCPU-hours."]}}